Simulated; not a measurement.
{"molecule": "AuCl2", "what": "The cross section and rate for the ionisation of gold dichloride by electrons, with its polarisability, in the gas", "formula": "AuCl2", "about": "Each species is calculated as one molecule in vacuum, in its lowest form found. Molecules are chosen to fill series, and some have never been made.", "series": ["The ions of MCl2, in the gas", "The ions of AuX2, in the gas", "The ions of AuClₙ, in the gas"], "method": {"structure": "The lowest form found of the neutral, a doublet, from starts that the learned potential OrbMol-v2 proposed. It was relaxed in ωB97X-D3(BJ), in PySCF.", "cross_section": "The binary-encounter-Bethe (BEB) model of Kim and Rudd (Phys. Rev. A 50, 3954), a formula with no fitted constant, on the binding and kinetic energies of Hartree–Fock orbitals from PySCF 2.15.1. Those are in def2-TZVP. The level with the largest share (72%) of the orbital that ωB97X-D3(BJ)'s ion lacks is moved to ωB97M-V's vertical ionisation energy, as is any that lies above that, and the others keep Hartree–Fock's energies, which are often too deep. The rates depend strongly on those levels, so they're rougher than the peak. It's the total over all the ions that a collision gives, but leaves out excitation followed by autoionisation. Orbitals of like energies are listed together. Atoms beyond Ne have that basis uncontracted, and SBKJC core potentials, after Huo and Kim (Chem. Phys. Lett. 319, 576). Ionisation from those cores is left out.", "on_G₀W₀'s_levels": "The same sum, on ωB97X-D3(BJ)'s orbitals in that basis, with their binding energies from PySCF's G₀W₀ (density-fitted, by analytic continuation), and with no level moved. Each estimates a band of the photoelectron spectrum, without spin–orbit coupling, though beyond about 20 eV a real band often breaks up into satellites. Levels that DFT puts deeper than 40 eV only keep DFT's energies, and are marked so. A level's make-up is Löwdin's, in the free atoms' orbitals. Each spin has levels of its own, which only roughly stand for the ion's multiplets.", "dipole_and_polarisability": "ωB97M-V without its VV10 term, in PySCF, with all electrons in x2c-TZVPPall and diffuse functions. The polarisability is the electronic part alone, from the dipole in small static fields."}, "checks_against_measurements": ["On 1 measured peak cross section of a transition metal's compound, BEB on Hartree–Fock's levels is off by 0.30 Å² (2.0%), but that is too few to judge. BEB on G₀W₀'s levels is off by 9.7%.", "The rates, and the cross sections away from the peak, aren't checked.", "On 23 measured first photoelectron bands of transition metals' compounds (mostly closed shells), G₀W₀ is off by a mean of 0.25 eV (2.6%) and at most 0.7 eV, which passes the limit of 5% that was set beforehand. Their deeper levels aren't checked.", "On 16 measured polarisabilities (of hydrides, halides, three metallocenes and OsO4), ωB97M-V is off by a mean of 0.31 Å³ (3.6%), which passes the limit of 6% that was set beforehand, as do its trends. It had no case like this one, so this counts as unchecked."], "vertical_ionisation_energy_eV": {"ωB97M-V": 10.84, "PBE0-D3(BJ)": 10.71, "r²SCAN-D4": 10.44, "B2GP-PLYP-D3(BJ)": 10.91, "CCSD(T)": 10.83}, "Hartree–Fock_orbitals_[binding_eV,kinetic_eV,electrons]": [[11.8, 21.4, 1], [11.8, 36.3, 1, "moved to the ionisation energy"], [12.1, 34.7, 1], [12.7, 32.7, 1], [13.0, 38.0, 2], [13.2, 22.6, 2], [13.6, 26.0, 2], [13.6, 29.8, 1], [13.7, 23.0, 1], [16.0, 70.4, 2], [16.7, 71.7, 2], [17.2, 59.4, 1], [17.8, 61.9, 1], [18.2, 48.2, 1], [18.7, 49.2, 1], [18.9, 65.1, 1], [29.1, 15.6, 1], [29.7, 15.9, 2], [30.3, 16.1, 1], [78.6, 68.3, 4], [80.7, 68.3, 2], [132.2, 52.5, 2]], "BEB_cross_section_Å²": {"12 eV": 0.0677, "15 eV": 1.06, "20 eV": 3.46, "30 eV": 6.95, "50 eV": 9.91, "70 eV": 10.6, "100 eV": 10.4, "200 eV": 8.4, "500 eV": 5.02, "1000 eV": 3.07}, "its_peak": {"eV": 76, "Å²": 10.6}, "BEB_rate_coefficient_for_Maxwellian_electrons_m³_per_s": {"kT = 2 eV": {"value": 1.4e-16, "with_the_methods'_highest_and_lowest_ionisation_energies": [1.4e-16, 1.5e-16]}, "kT = 3 eV": {"value": 1.5e-15, "with_the_methods'_highest_and_lowest_ionisation_energies": [1.5e-15, 1.5e-15]}, "kT = 5 eV": {"value": 1.2e-14, "with_the_methods'_highest_and_lowest_ionisation_energies": [1.2e-14, 1.2e-14]}, "kT = 10 eV": {"value": 6.8e-14, "with_the_methods'_highest_and_lowest_ionisation_energies": [6.8e-14, 6.9e-14]}}, "on_G₀W₀'s_levels": {"G₀W₀_levels_[binding_eV,kinetic_eV,electrons,make-up]": [[10.7, 42.5, 1, "73% Cl 3p, 27% Au 5d"], [11.0, 42.2, 1, "74% Cl 3p, 26% Au 5d"], [11.3, 22.1, 1, "98% Cl 3p"], [11.4, 41.3, 1, "76% Cl 3p, 24% Au 5d"], [11.6, 42.4, 2, "41% Au 5d, 33% Au 6s"], [12.3, 22.9, 2, "99% Cl 3p"], [12.7, 23.3, 1, "99% Cl 3p"], [12.9, 69.2, 2, "100% Au 5d"], [13.0, 26.3, 2, "98% Cl 3p"], [13.2, 69.6, 2, "100% Au 5d"], [13.4, 42.7, 1, "57% Au 5d, 42% Cl 3p"], [14.5, 52.0, 2, "74% Au 5d, 26% Cl 3p"], [15.0, 54.2, 1, "76% Au 5d, 24% Cl 3p"], [16.0, 41.1, 2, "48% Cl 3p, 42% Au 5d"], [25.1, 15.8, 2, "99% Cl 3s"], [25.7, 16.2, 2, "84% Cl 3s"], [69.7, 68.8, 6, "100% Au 5p", "DFT's"], [118.5, 53.8, 2, "99% Au 5s", "DFT's"]], "BEB_cross_section_Å²": {"12 eV": 0.205, "15 eV": 1.78, "20 eV": 4.86, "30 eV": 8.87, "50 eV": 12.0, "70 eV": 12.7, "100 eV": 12.3, "200 eV": 9.84, "500 eV": 5.82, "1000 eV": 3.54}, "its_peak": {"eV": 74, "Å²": 12.7}, "BEB_rate_coefficient_for_Maxwellian_electrons_m³_per_s": {"kT = 2 eV": 2.4e-16, "kT = 3 eV": 2.3e-15, "kT = 5 eV": 1.6e-14, "kT = 10 eV": 8.8e-14}, "agreement": "Its first level, at 10.70 eV, is 1% below ωB97M-V's vertical ionisation energy without its spin–orbit shift. Its peak is 19% above that on Hartree–Fock's levels, and its rate at kT = 3 eV is 54% above theirs."}, "in_ωB97M-V": {"dipole_moment_D": 0.0, "mean_polarisability_Å³": 13.6}, "atoms_in_ωB97X-D3(BJ)_Å": "Au 0.000 0.000 0.000; Cl -1.845 0.463 1.100; Cl 1.845 -0.463 -1.100", "run_times": ["ωB97X-D3(BJ) relaxations of a neutral species, with its vibrations, and its single points in four functionals and with spin–orbit coupling, and its ions at that structure, its Hartree–Fock orbitals and its dipole in small fields, in PySCF (3 atoms): 466 s on 4 vCPUs (AMD EPYC).", "ωB97X-D3(BJ) single points of a neutral and its cation, with the neutral's Hartree–Fock orbitals and G0W0 levels, in PySCF (3 atoms): 74 s on 4 vCPUs (Intel Xeon)."]}